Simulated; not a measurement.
{"formula": "TiO2", "space_group": "I4_1/amd", "property": "point defect", "of": {"defect": "Sr on Ti's site"}, "method": {"name": "HSE06 supercell at one k-point, with the atoms relaxed from where r²SCAN left them after a search in PBEsol, and corrected for its size, with r²SCAN's changes of energy in a larger supercell of 144 atoms", "program": "VASP 6.6.1, with our DFT code for the band gap and the permittivities, and pydefect 0.10.1 for the correction", "known_error": "This sort of defect wasn't checked systematically, but donors' levels deeper than 0.1 eV were 0.3 eV from measured ones on average, and anion vacancies' 0.5 eV; those tests had no larger supercell and no relaxation in the hybrid. This method failed a later check on impurities of many sorts, though it would have passed without the cases in Ge. It missed 11 of 52 measured levels, and we allowed at most a fifth. With each missed one put at a band edge, it was off by 17% of the gap on average, and a guess of mid-gap by 24%. That leaves out 54 more, which it hadn't settled or hadn't been run for. Of the 33 in hosts other than Ge it missed 2, and was off by 9%, against that guess's 24%."}, "notes": ["Charges from 0 to −2 were calculated, in a supercell of 72 atoms whose images lie 9.6 Å apart. There, at one mean-value k-point, away from Γ, VASP relaxed eleven defect structures with PBEsol, and then, with r²SCAN, the best at each charge that the defect held. A relaxation stops, often at its first step in the second functional, once it is predicted to gain under 4 meV more in the first or 8 meV in the second, and that gain is counted. One that runs out of steps may have up to 50 meV left. The size correction (after Kumagai and Oba) uses a static permittivity of 27 to 57 by axis.", "This Sr has no valence electron left to give once the defect's charge is −2, so at 0 the further holes are on the host's atoms. Only the nearest neighbours are listed, so longer bonds may be left out.", "In such a compound of Ti, HSE06's gap may be too wide as well as too narrow, and the levels' depths err with it.", "The remaining notes are on the crystal's structure and ground state.", "The gap in r²SCAN is typically 20 to 30% too narrow, by our tests."], "values": {"host_band_gap_eV": 3.67, "stable_charges": [0, -2], "further_charges_may_be_stable": true, "transition_levels": [{"charges": "0/-2", "above_valence_band_eV": 1.63, "below_conduction_band_eV": 2.03}]}, "structure": {"origin_choice": 2, "cell": {"a": 3.778, "c": 9.583}, "sites": [["Ti", "4a", 0, 0.75, 0.125], ["O", "8e", 0, 0.25, 0.0823]], "relaxed_in": "r²SCAN", "starting_structure": "a measured one from the Crystallography Open Database"}, "ground_state": {"method": "r²SCAN", "program": "our DFT code", "energy_above_hull_meV_per_atom": 0, "magnetic_order": "none"}, "notes_on_the_results": {"notes": ["VASP then relaxed the perfect cell and three of the defect's structures in HSE06, on the same lattice. The perfect cell's atoms moved by up to 0.01 Å, which gained 0.03 eV, and the defect's structures were given the same moves beforehand. The valence-band top is the perfect cell's highest level, moved by r²SCAN's step from its k-point to the true top. The gap of 3.67 eV is HSE06's by our DFT code on r²SCAN's structure, plus the 0.03 eV by which relaxing widened it at the cell's k-point.", "With r²SCAN, VASP also relaxed the states that are stable or nearly so in a larger supercell, of 144 atoms whose images lie 12.2 Å apart, and corrected them likewise. That changed their energies by −0.11 eV at 0, +0.02 eV at −1 and +0.07 eV at −2. HSE06 wasn't run in that cell, and its energies at those charges are given the same changes.", "As the Fermi level rises through the gap, the defect's charge goes from 0 to −2. (0/−2) lies 1.63 eV above the valence-band top and 2.03 eV below the conduction-band bottom. It takes more than one electron at once (negative U), and there the charge −1 lies 0.31 eV higher. No positive state was found to be stable in the gap.", "Counting from the valence-band top, the study from r²SCAN's energies, in HSE06's gap of 3.64 eV on r²SCAN's structure, has (0/−2) at 1.50 eV.", "At a charge of −2, it has 6 O at 2.21 to 2.38 Å, where Ti had 6 O at 1.93 to 1.98 Å. At a charge of 0, it has 6 O at 2.24 to 2.51 Å, where Ti had 6 O at 1.93 to 1.98 Å, and lies 0.6 Å off the site, and one O atom has moved 1.2 Å away from the defect's site, and two O have formed a bond of 1.45 Å.", "The defect's own relaxation in HSE06 gained 0.05 eV at 0, 0.05 eV at −1 and 0.02 eV at −2.", "The following capture's numbers are only for information, and aren't settled, since one of its two states isn't counted as stable. At a charge of −1 the defect can capture a hole from the valence-band top, which frees 1.94 eV. Its luminescence isn't settled, since the run at a charge of 0 with the atoms held didn't finish. This capture is at the level (0/−1), 1.94 eV above the valence-band top and 1.73 eV below the conduction-band bottom. That isn't among the levels above, since the state at a charge of −1 misses being stable by 0.31 eV where it comes nearest. In that state, with one unpaired electron and 78% of the atoms' spin on one O, it has 6 O at 2.23 to 2.42 Å, where Ti had 6 O at 1.93 to 1.98 Å.", "No run was made at a positive charge, since the search stops where PBEsol shows no level of the defect's own for more holes, so such a state isn't ruled out.", "The functionals r²SCAN, HSE06 and DD-RSH-CAM agree that this defect can turn negative (an acceptor level), but not on its charges: in r²SCAN and HSE06 it is stable at a charge of 0 and −2; in DD-RSH-CAM at 0, −1 and −2. A level counts here however deep it is, and needn't dope the crystal. Further charges may be stable in each. The one level that can be compared is (0/−2): r²SCAN and HSE06 put it 41% and 44% of the way up their gaps, and differ by 3% of the gap. These results aren't independent: each hybrid starts from r²SCAN's structures and spins and tries no other charge, and r²SCAN takes HSE06's band edges."]}, "run_times": {"this_property": ["Our DFT code, r²SCAN single point (6 atoms, 147 k-points): 3 s on 4 vCPUs (AMD EPYC).", "Our DFT code, HSE06 single point with band energies (6 atoms, 147 k-points, bands at 5 k-points): 23 s on 16 vCPUs (AMD EPYC).", "Our DFT code, r²SCAN single point with band energies (6 atoms, 243 k-points, bands at 4 k-points): 7 s on 4 vCPUs (AMD EPYC).", "Our DFT code, r²SCAN DFPT Γ-point phonons, permittivity and Born charges with their ground state (6 atoms, 200 k-points, further k-points of its own for the field's response): 23 s on 4 vCPUs (Intel Xeon).", "pydefect, finite-size charge corrections, 13 runs: 2 to 3 s each on 4 vCPUs, summing to 30 s.", "Its runs, timed or not, include those on the perfect crystal, and the semilocal search for the defect's structures."]}}